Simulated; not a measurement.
{"formula": "BaGa2Se2S2", "space_group": "Cccm", "property": "lattice thermal conductivity", "of": {"temperature_K": 300}, "method": {"name": "the phonons' Boltzmann equation with three-phonon, four-phonon and isotope scattering, and wave-like tunnelling between branches, on forces from r²SCAN+rVV10", "program": "The DFT code, phono3py 4.13 and FourPhonon 1.3, with our own scripts for the force constants", "known_error": "In our test of r²SCAN near 300 K on 44 crystals that are bonded in three dimensions, it lay typically 13% above single crystals' measured values and 50% above polycrystals', and one in ten was off by a factor of 2."}, "notes": ["Se and S are ordered here on sites with like surroundings, over which a real sample may mix them at random. The conductivity is the ordered model's. Scattering by disorder is left out, so the disordered alloy's may be several times lower, above all where it mixes unlike masses.", "The conductivity is a mean over directions, for the perfect lattice as it is at 0 K, whether or not that survives to this temperature.", "The force constants were fitted to the forces in 100 randomly displaced supercells, with Born charges found by perturbation theory with r²SCAN.", "The strongest bonds set the cubic forces' share, which says little of a loosely held atom.", "The carriers' medians are weighted by the heat that each mode carries, and that of the free path needn't be the product of the other two. These medians follow whichever modes still carry the heat, so more scattering can raise them.", "The carriers' speed along a direction is only its part that way, and the figures that name no direction are of the mean.", "Branches are counted from the lowest at each wavevector.", "The phonons' mesh has 550 wavevectors, and a listed mode's share of the heat is that of all its equivalent wavevectors together. The modes nearest Γ also stand for the longer waves that the mesh misses, so their shares, and those of the lowest frequencies, depend on the mesh.", "Tunnelling between branches is in the conductivity, and is left out of the shares of the heat and of the medians.", "Wavevectors q are in the reciprocal axes of the conventional cell.", "The remaining notes are on the crystal's structure and ground state.", "The gap in r²SCAN+rVV10 is typically 20 to 30% too narrow, by our tests."], "values": {"conductivity_W_per_m_K": 3.4, "conductivity_by_axis_W_per_m_K": {"a": 5.8, "b": 2.4, "c": 2.0}, "isotopically_pure_conductivity_W_per_m_K": 3.4, "conductivity_in_100_nm_grains_W_per_m_K": 2.3, "conductivity_by_axis_within_one_100_nm_grain_W_per_m_K": {"a": 4.0, "b": 1.6, "c": 1.2}, "frequency_below_which_heat_is_carried_in_100_nm_grains_cm-1": {"50%": 60, "90%": 165}, "percent_of_heat_by_the_lowest_three_branches_in_100_nm_grains": 37, "lattice_thermal_diffusivity_mm2_per_s": 2.4, "isochoric_heat_capacity_MJ_per_m3_K": 1.42, "heat_carriers": {"median_free_path_nm": 27, "median_speed_km_per_s": 1.9, "median_lifetime_ps": 14, "percent_of_heat_capacity_that_carries_half_the_heat": 1.8}, "heat_carriers_along_the_best_direction": {"median_speed_km_per_s": 1.7, "median_lifetime_ps": 9.0, "percent_of_heat_capacity_that_carries_half_the_heat": 1.7}, "heat_carriers_along_the_worst_direction": {"median_speed_km_per_s": 1.4, "median_lifetime_ps": 23, "percent_of_heat_capacity_that_carries_half_the_heat": 0.38}, "frequency_below_which_heat_is_carried_cm-1": {"50%": 40, "90%": 150}, "percent_of_heat_by_frequency_cm-1": {"0 to 25": 29, "25 to 50": 30, "50 to 75": 11, "75 to 100": 7, "100 to 125": 8, "125 to 150": 5, "150 to 175": 4, "175 to 200": 0, "200 to 225": 1, "225 to 250": 1, "over 250": 4}, "percent_of_heat_by_branch": {"1": 18, "2": 18, "3": 17, "4": 6, "5": 4, "6": 3, "7 to 42": 33}, "modes_that_carry_the_most_heat": [{"branch": 3, "at": "q = (1/11, 0, 0)", "equivalent_wavevectors": 2, "frequency_cm-1": 23, "speed_km_per_s": 4.4, "lifetime_ps": 120, "percent_of_heat": 4.4}, {"branch": 3, "at": "q = (1/11, 0, 1/5)", "equivalent_wavevectors": 4, "frequency_cm-1": 27, "speed_km_per_s": 3.5, "lifetime_ps": 53, "percent_of_heat": 2.5}, {"branch": 1, "at": "q = (1/11, 0, 0)", "equivalent_wavevectors": 2, "frequency_cm-1": 8, "speed_km_per_s": 1.6, "lifetime_ps": 540, "percent_of_heat": 2.5}, {"branch": 2, "at": "q = (1/11, 1/5, 0)", "equivalent_wavevectors": 4, "frequency_cm-1": 18, "speed_km_per_s": 2.2, "lifetime_ps": 120, "percent_of_heat": 2.3}, {"branch": 1, "at": "q = (0, 0, 1/5)", "equivalent_wavevectors": 2, "frequency_cm-1": 10, "speed_km_per_s": 1.6, "lifetime_ps": 300, "percent_of_heat": 1.9}, {"branch": 3, "at": "q = (0, 1/5, 0)", "equivalent_wavevectors": 2, "frequency_cm-1": 21, "speed_km_per_s": 3.4, "lifetime_ps": 62, "percent_of_heat": 1.8}, {"branch": 2, "at": "q = (1/11, 0, 1/5)", "equivalent_wavevectors": 4, "frequency_cm-1": 18, "speed_km_per_s": 2.3, "lifetime_ps": 86, "percent_of_heat": 1.7}, {"branch": 3, "at": "q = (1/11, 1/5, 0)", "equivalent_wavevectors": 4, "frequency_cm-1": 30, "speed_km_per_s": 3.9, "lifetime_ps": 26, "percent_of_heat": 1.5}], "heat_capacity_weighted_anharmonic_linewidth_percent_of_frequency": 1.8, "cubic_forces_at_classical_thermal_displacements_percent_of_harmonic": 19, "four_phonon_percent_of_heat_carrying_phonons_scattering": 8, "tunnelling_percent_of_conductivity": 4}, "structure": {"cell": {"a": 6.145, "b": 11.006, "c": 11.214}, "sites": [["Ba", "4a", 0, 0, 0.25], ["Ga", "8l", 0.0077, 0.2567, 0], ["Se", "8l", 0.2431, 0.9156, 0], ["S", "8k", 0.25, 0.25, 0.1556]], "relaxed_in": "r²SCAN+rVV10", "starting_structure": "a calculated one, made by putting other elements into a structure from the Materials Project or the Crystallography Open Database and relaxing it with the learned potential PET-OMat"}, "ground_state": {"method": "r²SCAN+rVV10", "program": "dft", "energy_above_hull_meV_per_atom": 11, "magnetic_order": "none"}, "notes_on_the_results": {"notes": ["The conductivity would be 9% higher without four-phonon scattering, and 1% lower in the relaxation-time approximation.", "Our own correction for the longest sound waves, which phono3py's mesh samples poorly, gives 11% of the conductivity.", "The grains' walls are taken to scatter every phonon. The conductivity in grains includes 0.13 W/(m K) of tunnelling, which was calculated again with the walls' scattering added to the modes' widths. The values by axis within one grain include tunnelling.", "Tunnelling isn't calculated again for the mean values without four-phonon scattering and with one isotope of each element, but is held at 0.13 W/(m K).", "By the fitted force constants, the lowest optical mode at Γ is 34 cm⁻¹, with 78% of its kinetic energy on Ba and 18% on Se; and the lowest mode of the waves that double the cell, at q = (0, 0, 1/2), is 23 cm⁻¹, moving the atoms mostly along a, with 38% of its kinetic energy on Ba, 29% on Se, 22% on Ga and 10% on S. Under 40 cm⁻¹ the fit can be off by tens of cm⁻¹, and can hide a weak instability. A mode can be low because its atoms are heavy, so these shares needn't show which atom is held most loosely.", "A separate calculation of its harmonic spectrum, by frozen waves, found no imaginary mode at its own wavevectors."]}, "run_times": {"this_property": ["Drawing of randomly displaced supercells: 2 s on 4 vCPUs (Intel Xeon).", "r²SCAN+rVV10 single point, 104 runs: from 8 s (42 atoms, 6 k-points) to 33 s (70 atoms, 2×2×2 k-mesh) on 16 vCPUs, summing to 32 min.", "r²SCAN DFPT permittivity and Born charges with their ground state (14 atoms, 48 k-points, further k-points of its own for the field's response): 23 s on 16 vCPUs (AMD EPYC).", "phono3py and FourPhonon, phonon Boltzmann transport with three-phonon scattering and randomly sampled four-phonon processes, after a fit of force constants to given forces (14 atoms, 550 three-phonon q-points): 4.6 min on 16 vCPUs (Intel Xeon).", "Together these used 9.8 vCPU-hours."]}}